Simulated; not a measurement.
{"formula": "MgTiIrPt", "space_group": "F-43m", "property": "relaxed structure and formation energy", "method": {"name": "r²SCAN", "program": "our DFT code", "known_error": "On alloys and other crystals with few anions or none in our tests, it missed measured formation enthalpies by 0.05 eV per atom and volumes by 1.5% on average. Its competing phases and elements may have used any of our builds. Put on one zero, their energies agreed within 0.13 meV per atom in nine of ten, but about one magnetic run in fifty ended in another state."}, "notes": ["A learned potential took the relaxation's first steps, and DFT finished it. No distortion of lower symmetry was looked for, except any that an order of spins or orbitals brings, so the crystal may be unstable against one.", "The values with spin–orbit coupling rest on a further run, with no atom moved. All the others leave it out. In our tests on six compounds, our DFT code and VASP differed by 0.01 eV per atom on average in the coupling's effect on the formation energy.", "The hull is built from a list of measured and predicted phases of these elements, in the same method. Most of those were relaxed by a learned potential and then loosely by DFT, which in a few left the potential's cell as it was.", "In our tests the cohesive energies of 22 transition metals missed by 0.4 eV per atom on average, and a compound carries its elements' errors in proportion.", "The states at the Fermi level are averaged over about 0.1 eV.", "The formation energy is relative to hcp Mg, ω-Ti (lower in r²SCAN than its usual form), fcc Ir and fcc Pt.", "Our list of phases has no other structure of this formula, so none was compared."], "structure": {"cell": {"a": 6.229}, "sites": [["Mg", "4a", 0, 0, 0], ["Ti", "4b", 0.5, 0.5, 0.5], ["Ir", "4c", 0.25, 0.25, 0.25], ["Pt", "4d", 0.75, 0.75, 0.75]], "relaxed_in": "r²SCAN", "before_relaxation": {"source": "a calculated one from the Alexandria database", "space_group": "F-43m", "cell": {"a": 6.272}, "sites": [["Mg", "4a", 0, 0, 0], ["Ti", "4b", 0.5, 0.5, 0.5], ["Ir", "4c", 0.25, 0.25, 0.25], ["Pt", "4d", 0.75, 0.75, 0.75]]}}, "values": {"formation_energy_eV_per_atom": -0.841, "energy_above_hull_meV_per_atom": 94, "cohesive_energy_eV_per_atom": 5.64, "band_gap_eV": 0.0, "states_at_fermi_level_per_eV_per_atom": 0.64, "unenhanced_sommerfeld_coefficient_mJ_per_K2_per_mol_of_atoms": 1.5, "density_g_per_cm3": 12.63, "volume_Å3_per_atom": 15.11, "magnetic_order": "none", "formation_energy_with_spin_orbit_eV_per_atom": -0.822, "band_gap_with_spin_orbit_eV": 0.0, "states_at_fermi_level_with_spin_orbit_per_eV_per_atom": 0.63, "dimensions_of_bonding": 3, "is_polar": false, "nearest_neighbours_Å": {"Mg–Ir": 2.7, "Mg–Pt": 2.7, "Ti–Ir": 2.7}, "neighbours": {"Mg": "4 Pt at 2.70 Å, 4 Ir at 2.70 Å and 6 Ti at 3.11 Å", "Ti": "4 Ir at 2.70 Å, 4 Pt at 2.70 Å and 6 Mg at 3.11 Å", "Ir": "4 Mg at 2.70 Å, 4 Ti at 2.70 Å and 6 Pt at 3.11 Å", "Pt": "4 Mg at 2.70 Å, 4 Ti at 2.70 Å and 6 Ir at 3.11 Å"}, "lowest_mixture_of_other_formulas": [{"formula": "TiIr", "space_group": "Cmmm", "share_of_atoms": 0.5, "formation_energy_eV_per_atom": -0.957, "structure_is_from": "OQMD"}, {"formula": "MgPt", "space_group": "P4/mmm", "share_of_atoms": 0.5, "formation_energy_eV_per_atom": -0.912, "structure_is_by_analogy": true}], "energy_above_that_mixture_meV_per_atom": 94}, "notes_on_the_results": {"notes": ["No lower state came from starting with parallel or opposed spins."]}, "run_times": {"relaxation_and_ground_state": ["The learned potential PET-MAD, first guess at the structure, which DFT may not use (4 atoms): 14 s on 4 vCPUs (Intel Xeon).", "Our DFT code, r²SCAN single point, 12 runs: from 7 s (4 atoms, 8×8×8 k-mesh, light settings) to 24 s (8 atoms, 256 k-points, spin-polarised, light settings) on 4 vCPUs (Intel Xeon), summing to 2.7 min.", "Our DFT code, r²SCAN relaxation, 2 runs (4 atoms, 4 steps): 12 s (9×9×9 k-mesh) and 22 s (15×15×15 k-mesh) on 4 vCPUs (Intel Xeon).", "Our DFT code, r²SCAN single point with band energies (4 atoms, 9×9×9 k-mesh, bands at 132 k-points): 13 s on 4 vCPUs (Intel Xeon).", "Our DFT code, r²SCAN single point with density of states (4 atoms, 13×13×13 k-mesh): 15 s on 4 vCPUs (Intel Xeon).", "Our DFT code, r²SCAN+SOC single point with density of states (4 atoms, 13×13×13 k-mesh): 12 s on 16 vCPUs (Intel Xeon).", "Together these used 19 vCPU-minutes."]}}